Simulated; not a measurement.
{"formula": "RbSr2NpO6", "space_group": "P2_1/c", "property": "Mössbauer parameters", "of": {"nucleus": "237Np"}, "method": {"name": "r²SCAN", "program": "dft", "known_error": "In our tests its isomer shifts missed 6 measured ones by 6 mm/s on average, of a range of 92."}, "notes": ["The parameters are for atoms at rest. They are calculated with harder PAW data than usual. Velocities are for the γ ray of 59.54 keV. The coupling is eQVzz, for the ground level's tabulated quadrupole moment Q of +3886 mb (Stone, IAEA, INDC(NDS)-0833, 2021).", "The isomer shift is against NpAl₂, from the density at the nucleus by a straight line that is fitted to the measured shifts of 6 sites. So few sites, of which only one is in a metal, make the known error itself unsure. The one of Np(VI) was missed by 16 mm/s when it was left out of the fit. We haven't compared this nucleus's calculated couplings with measured ones.", "Spin–orbit coupling is left out, which can move the gradients at and beside Np. In our tests it moved some heavy elements' by next to nothing, and Bi's in Bi₂Se₃ by over half.", "Where the asymmetry is near 1, the signs and Vzz's axis say little.", "The remaining notes are on the crystal's structure and ground state.", "Where empty 5f levels set the gap, that in r²SCAN can be far narrower than a hybrid functional's, and we haven't tested it against measurement.", "With spin–orbit coupling a gap in r²SCAN is usually too narrow, so it needn't be nearer the real one than the gap without."], "values": {"sites": {"Np": {"isomer_shift_mm_per_s": -83, "quadrupole_coupling_mm_per_s": 51.14, "Vzz_1e21_V_per_m2": 26.1, "asymmetry": 0.85, "Vzz_axis": "at 37° to its shortest bond (to O)"}}}, "structure": {"cell": {"a": 6.039, "b": 6.48, "c": 10.757, "beta": 123.39}, "sites": [["Rb", "2a", 0, 0, 0], ["Sr", "4e", 0.2148, 0.0186, 0.7204], ["Np", "2d", 0.5, 0, 0.5], ["O", "4e", 0.2018, 0.1481, 0.4886], ["O", "4e", 0.2208, 0.7118, 0.8621], ["O", "4e", 0.4552, 0.1508, 0.3222]], "relaxed_in": "r²SCAN", "starting_structure": "a calculated one from the Alexandria database"}, "ground_state": {"method": "r²SCAN", "program": "dft", "energy_above_hull_meV_per_atom": 27, "magnetic_order": "none"}, "run_times": {"this_property": ["r²SCAN single point with electric field gradients (20 atoms, 120 k-points, 800 eV cutoff): 37 s on 16 vCPUs (Intel Xeon)."]}}